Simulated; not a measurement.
{"formula": "Ca3Ge2P4", "space_group": "P2_1/c", "property": "doping limits", "method": {"name": "r²SCAN supercells of the charged native defects, at one k-point, corrected for their size, and set against HSE06's band edges", "program": "VASP 6.6.1, with our DFT code for the band edges and the permittivity, and pydefect 0.10.1 for the correction", "known_error": "Where two crystals' limits differed by 0.75 eV or more, the one with the lower value had reached the higher measured carrier density in 26 of 26 p-type pairs, mostly against three oxides, and 36 of 47 n-type ones, and in wide gaps the limits can be too hopeful by 0.7 eV or more."}, "notes": ["A limit is the Fermi level at which the first of these native defects costs nothing, and says nothing of whether a dopant dissolves or is shallow."], "values": {"host_band_gap_eV": 1.38, "p_type_limit_above_valence_band_eV": -0.26, "n_type_limit_below_conduction_band_eV": -0.27, "growth_for_these_limits": "the best for each doping"}, "structure": {"cell": {"a": 7.127, "b": 17.474, "c": 7.056, "beta": 111.73}, "sites": [["Ca", "4e", 0.2157, 0.1831, 0.0117], ["Ca", "4e", 0.2571, 0.0607, 0.5115], ["Ca", "4e", 0.2622, 0.5596, 0.5043], ["Ge", "4e", 0.2092, 0.6259, 0.0303], ["Ge", "4e", 0.3187, 0.742, 0.9158], ["P", "4e", 0.0049, 0.5592, 0.7502], ["P", "4e", 0.0367, 0.6852, 0.224], ["P", "4e", 0.4905, 0.1974, 0.7731], ["P", "4e", 0.4998, 0.5661, 0.2448]], "relaxed_in": "r²SCAN", "starting_structure": "a measured one from the Crystallography Open Database"}, "ground_state": {"method": "r²SCAN", "program": "our DFT code", "energy_above_hull_meV_per_atom": 0, "magnetic_order": "none"}, "notes_on_the_results": {"notes": ["The limits are from vacancies of Ca, Ge and P; the vacancy of a whole Ge₂ group; interstitial Ca, Ge and P; the antisites Ca on Ge, Ca on P, Ge on Ca, Ge on P, P on Ca and P on Ge. Of the sites of P, only three were calculated. Net charges are in brackets, with any spin. The elements' usual charges are no guide here, so each is taken with its electrons paired at growing charges of both signs, up to one that is too great for it, and beyond 4 only as far as its ions' full charges lead. One that involves only Ca keeps its usual charge, though. Unpaired electrons are tried where one of those states has a level for them. A listed state needn't be the defect's stable one anywhere in the gap, and at a high charge may include carriers that the host traps beside it. A defect that rebuilds its bonds in a way that wasn't calculated may cost less, which would make a limit too hopeful. No group was calculated as an interstitial. The supercell has 108 atoms, and its images lie 11.7 Å apart. There, at one mean-value k-point, away from Γ, VASP relaxed 261 defect structures with PBEsol, and then, with r²SCAN, each defect's best at each charge that it held. A relaxation stops, often at its first step in the second functional, once it is predicted to gain under 4 meV more in the first or 8 meV in the second, and that gain is counted. One that runs out of steps may have up to 50 meV left. The size correction (after Kumagai and Oba) uses a static permittivity of 15.0 to 16.5 by axis.", "Aligned by the mean electrostatic potential, HSE06's valence-band top lies 0.22 eV below r²SCAN's, and its conduction-band bottom 0.15 eV above r²SCAN's, whose gap is 1.00 eV with the supercell's settings. The chemical potentials are bounded by the crystal's competing phases, calculated in our DFT code with r²SCAN at 0 K. Any lower form of its own formula is ignored.", "p-type limit: −0.26 eV, counted from the valence-band top into the gap, and so inside the band. Only with the Fermi level there would P on Ge (+) and the Ge vacancy (2+) cost nothing. By HSE06's edges that is too near the edge to tell whether p-type doping is hindered. This is in the growth that favours p-type doping most, with chemical potentials, counted from the elements at 0 K, of −1.81 eV for Ca, 0.00 eV for Ge and −0.76 eV for P, in equilibrium with elemental Ge and solid Ca₄GeP₄ (structure by analogy). The limit depends on how stable solid Ca₄GeP₄ really is, for which only a predicted structure was used.", "In that growth, with the Fermi level at the valence-band top, the formation energies, in the order in which the donors would pin it, are 0.26 eV for P on Ge (+), 0.53 eV for the Ge vacancy (2+), 0.28 eV for the P vacancy (+), 1.77 eV for interstitial Ge (4+), 1.66 eV for interstitial Ge (3+, spin 1/2), 1.52 eV for Ge on Ca (2+), 2.59 eV for Ca on P (3+), 1.97 eV for interstitial Ge (2+), 3.04 eV for interstitial P (3+), 2.19 eV for interstitial Ca (2+), 2.34 eV for interstitial P (2+, spin 1/2), 2.60 eV for Ca on P (2+, spin 1/2), 1.36 eV for Ge on P (+), 1.64 eV for Ge on Ca (+, spin 1/2), 1.70 eV for the Ge vacancy (+, spin 1/2), 2.22 eV for interstitial P (+), 4.80 eV for the Ge₂ vacancy (2+), 2.55 eV for P on Ca (+), 2.61 eV for interstitial Ge (+, spin 1/2), 2.63 eV for Ca on P (+), 3.42 eV for interstitial Ca (+, spin 1/2) and 4.18 eV for the Ge₂ vacancy (+, spin 1/2). Where a defect costs more at a greater charge, by these energies it never takes that charge with the Fermi level in the gap. P on Ge (+) has 3 P at 2.14 to 2.22 Å and 1 Ge at 2.36 Å, where Ge had 3 P at 2.29 to 2.39 Å and 1 Ge at 2.42 Å.", "n-type limit: −0.27 eV, counted from the conduction-band bottom into the gap, and so inside the band. Only with the Fermi level there would the Ge vacancy (4−) and Ge on P (−) cost nothing. By HSE06's edges that is too near the edge to tell whether n-type doping is hindered. This is in the growth that favours n-type doping most, with chemical potentials, counted from the elements at 0 K, of −2.23 eV for Ca, 0.00 eV for Ge and −0.45 eV for P, in equilibrium with elemental Ge.", "In that growth, with the Fermi level at the conduction-band bottom, the formation energies, in the order in which the acceptors would pin it, are 1.09 eV for the Ge vacancy (4−), 0.27 eV for Ge on P (−), 1.03 eV for the Ge vacancy (3−, spin 1/2), 0.95 eV for the Ca vacancy (2−), 1.13 eV for Ca on Ge (2−), 3.58 eV for the Ge₂ vacancy (6−), 3.39 eV for the Ge₂ vacancy (5−, spin 1/2), 1.36 eV for the Ge vacancy (2−), 0.76 eV for the P vacancy (−), 3.44 eV for the Ge₂ vacancy (4−, spin 1), 1.91 eV for Ge on Ca (2−), 3.07 eV for P on Ca (3−), 1.03 eV for P on Ge (−), 3.97 eV for the Ge₂ vacancy (3−, spin 3/2), 2.67 eV for P on Ca (2−, spin 1/2), 1.38 eV for Ca on Ge (−, spin 1/2), 3.44 eV for interstitial Ge (2−), 1.76 eV for Ge on Ca (−, spin 1/2), 2.01 eV for P on Ca (−), 2.20 eV for the Ca vacancy (−, spin 1/2), 2.26 eV for the Ge vacancy (−, spin 1/2), 2.33 eV for interstitial P (−), 4.73 eV for the Ge₂ vacancy (2−, spin 1), 3.42 eV for interstitial Ge (−, spin 1/2) and 4.78 eV for Ca on P (−). Where a defect costs more at a greater charge, by these energies it never takes that charge with the Fermi level in the gap. Around the Ge vacancy (4−), one Ge atom nearby moves 1.8 Å, to lie between two empty sites, and then has 3 P at 2.52 to 2.69 Å.", "The Ge vacancy (4+), the Ge vacancy (3+), the P vacancy (3+), the P vacancy (2+), the Ge₂ vacancy (4+), the Ge₂ vacancy (3+), Ca on Ge (2+), Ca on Ge (+), Ca on P (5+), Ca on P (4+), Ge on Ca (4+), Ge on Ca (3+), Ge on P (3+), Ge on P (2+), P on Ca (3+), P on Ca (2+), P on Ge (3+), P on Ge (2+) and the Ge₂ vacancy (−) are left out, since each doesn't hold that charge here, and takes electrons from the valence band or from distant atoms. The P vacancy (3−), the P vacancy (2−), the Ge₂ vacancy (8−), the Ge₂ vacancy (7−), interstitial Ge (4−), interstitial Ge (3−), interstitial P (3−), interstitial P (2−), Ca on Ge (4−), Ca on Ge (3−), Ca on P (3−), Ca on P (2−), Ge on Ca (4−), Ge on Ca (3−), Ge on P (3−), Ge on P (2−), P on Ca (5−), P on Ca (4−), P on Ge (3−) and P on Ge (2−) are left out, since each doesn't hold that charge here, and gives electrons to the conduction band or to distant atoms. Whether a defect holds a charge was tested only in PBEsol or r²SCAN, so a state that is left out might be held with the Fermi level between r²SCAN's band edge and HSE06's. Both limits lie beyond r²SCAN's own band edges, so such a state could pin the Fermi level sooner. A hole or an electron in a wide orbital that is made of a band's own states is taken to move with that band's edge from r²SCAN to HSE06. The formation energies above include that change, which is 0.15 eV for the Ge vacancy (+, spin 1/2), 0.45 eV for the Ge₂ vacancy (2+), 0.15 eV for interstitial Ca (+, spin 1/2), 0.45 eV for interstitial P (3+), 0.45 eV for Ge on P (+), 0.22 eV for the Ca vacancy (−, spin 1/2), 0.30 eV for interstitial Ge (2−), 0.15 eV for interstitial Ge (−, spin 1/2), 0.30 eV for Ca on P (−), 0.30 eV for Ge on Ca (2−), 0.15 eV for Ge on Ca (−, spin 1/2), 0.30 eV for P on Ca (3−) and 0.15 eV for P on Ca (2−, spin 1/2).", "The remaining notes are on the crystal's structure and ground state.", "At its size, the gap in r²SCAN is typically 20 to 40% too narrow, by our tests, and can be under half the real one."]}, "run_times": {"this_property": ["Our DFT code, r²SCAN single point (36 atoms, 12 k-points): 24 s on 4 vCPUs (AMD EPYC).", "Our DFT code, HSE06 single point (36 atoms, 12 k-points): 3.9 min on 32 vCPUs (AMD EPYC).", "Our DFT code, r²SCAN single point with band energies (36 atoms, 24 k-points, bands at 4 k-points): 21 s on 16 vCPUs (AMD EPYC).", "Our DFT code, r²SCAN DFPT Γ-point phonons, permittivity and Born charges with their ground state (36 atoms, 30 k-points, further k-points of its own for the field's response): 10 min on 16 vCPUs (AMD EPYC).", "pydefect, finite-size charge corrections, 312 runs: 2 to 4 s each on 4 vCPUs, summing to 15 min.", "Its runs, timed or not, include those on the perfect crystal, and any on an element, but not those behind its hull of competing phases."]}}